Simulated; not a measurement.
{"material": "amorphous Ga₀.₈Si₀.₂O₁.₁₆N₀.₂₉ on monolayer MoTe₂", "family": "amorphous insulators on monolayer channels", "design": {"channel": "MoTe2", "host": "Ga", "guest": "Si", "share": 0.2, "nitrogen": 0.2}, "what": "one periodic stack of amorphous Ga₀.₈Si₀.₂O₁.₁₆N₀.₂₉ and monolayer MoTe₂, with two interfaces", "formula": "Ga56Mo12H8N22O83Si14Te24", "method": "A stack is periodic, with one perfect trigonal prismatic sheet of 12 formula units between the two faces of a film of the insulator. The film was melted and quenched alone by the learned potential PET-MAD, with every mass set to 25 u, and four hydrogens on each face, which extra anions balance (two H₂O in an oxide). Restraints kept it within 21 Å, the anions apart, and each hydrogen on an anion near its face. That potential, with D3's dispersion, laid the sheet on the film and set the stack's height. Then r²SCAN+rVV10 relaxed its atoms for up to about eight steps at Γ, and r²SCAN at one other k-point lined up the sheet and the film's middle by the potentials at their atoms. The insulator's edges are medians over 6 cells of the glass alone, which PET-MAD quenched and r²SCAN relaxed. They are from PBE0 with 1/ε∞ of exact exchange, in one snapshot of PET-MAD's zero-point and 300 K vibrations. The sheet is cut from the 2H crystal, as r²SCAN+rVV10 relaxes that. Its edges are the free sheet's in HSE06, each moved as spin–orbit coupling moves r²SCAN's. The code is our DFT code, but for the crystal, the spin–orbit shifts and the glass's ε∞, which are VASP's.", "check_against_measurements": {"summary": "This method failed its check, against 20 barriers for holes by photoemission on MoS₂ and WS₂ of one or more layers. A change of insulator was 1.31 eV off (root mean square), where 0.5 was allowed and predicting no change gives 1.28. The values were 1.0 eV off, and the worst, one each of TiO₂ and ZnO, 2.5 eV. Three changes of channel on silica were 0.95 eV off, against 0.57. Six conduction edges by internal photoemission were from 0.4 eV too low to 1.4 eV too high. These figures are from before hydrogen was tethered to the anions in the melt. The channel's gap, which the barrier for electrons subtracts, is unchecked, as are the density, the permittivity and the bonds.", "properties": {}}, "caveats": ["The barriers rest on the dipoles of the film's faces, which the potential and the assumed amount of hydrogen set, and the standard errors leave that out. The potential feels no long-range field, and nothing keeps a film unpolarised. So a stack's barriers are for the film's middle, between faces whose own can differ by 2 eV. An insulator that is grown on a sheet may meet it quite differently, and its screening of the sheet's gap isn't included.", "A stack has a gap if r²SCAN gives it over 0.3 eV at its one k-point. The others are averaged in, and the mean is unsound if they are the majority.", "By our own rule, a cell is partly crystallised if its cations' strongest Bragg peak is over half a perfect crystal's. Glassy ones have 0.15 to 0.4 of it, and some lie between.", "The hybrid's gaps of these glasses can miss those of real films by about 2 eV either way. Silica's is 9.9 eV against a measured 8.9 (Afanas'ev and Stesmans, 2000).", "The quick quench leaves defects in some films, such as molecules of water, or silicon with under four anions."], "this_stack": {"electron_barrier_ev": -0.628, "hole_barrier_ev": 3.61, "r2scan_gap_at_one_k_point_ev": 0.776}, "mean_of_all_stacks": {"electron_barrier_ev": -0.237, "hole_barrier_ev": 3.215, "percent_with_a_gap": 93.75}, "partly_crystallised": false, "strongest_bragg_peak_of_the_cations": 0.163, "closest_pair_across_without_hydrogen": {"atoms": "Te–O", "angstrom": 3.03}, "hydrogens_on_no_anion": 0, "oxygens_with_two_or_more_hydrogens": 0, "silicons_with_under_four_anions": 0, "quench_ps": 14.7, "structure_from_learned_potential": {"lattice_angstrom": [[12.271, 0.0, 0.0], [-6.135, 10.627, 0.0], [0.0, 0.0, 26.491]], "sites_fractional": [["Mo", 0.1843, 0.6856, 0.0752], ["Te", 0.8484, 0.3508, 0.0082], ["Te", 0.8507, 0.3528, 0.145], ["Mo", 0.3494, 0.0178, 0.0762], ["Te", 0.0157, 0.6842, 0.0082], ["Te", 0.0184, 0.6856, 0.1431], ["Mo", 0.1826, 0.1849, 0.0759], ["Te", 0.8481, 0.8511, 0.0078], ["Te", 0.8488, 0.8491, 0.1444], ["Mo", 0.3486, 0.5165, 0.0752], ["Te", 0.0154, 0.1844, 0.008], ["Te", 0.0168, 0.1857, 0.1445], ["Mo", 0.5158, 0.8512, 0.0768], ["Te", 0.1818, 0.5168, 0.0076], ["Te", 0.183, 0.5183, 0.1431], ["Mo", 0.5162, 0.3513, 0.0763], ["Te", 0.183, 0.0173, 0.008], ["Te", 0.1819, 0.0177, 0.1437], ["Mo", 0.6825, 0.6839, 0.0757], ["Te", 0.3502, 0.3503, 0.0077], ["Te", 0.3488, 0.3513, 0.1436], ["Mo", 0.8516, 0.0182, 0.0773], ["Te", 0.5159, 0.686, 0.0081], ["Te", 0.5143, 0.6812, 0.1427], ["Mo", 0.6838, 0.1873, 0.0774], ["Te", 0.3519, 0.8528, 0.0078], ["Te", 0.349, 0.8509, 0.1441], ["Mo", 0.8497, 0.518, 0.0764], ["Te", 0.5167, 0.1842, 0.0087], ["Te", 0.5149, 0.1844, 0.1446], ["Mo", 0.0154, 0.8511, 0.0758], ["Te", 0.6828, 0.5169, 0.0084], ["Te", 0.683, 0.5183, 0.1443], ["Mo", 0.0152, 0.351, 0.0761], ["Te", 0.6856, 0.0205, 0.0118], ["Te", 0.6837, 0.0188, 0.1441], ["Ga", 0.5816, 0.0582, 0.7171], ["Ga", 0.4432, 0.772, 0.8106], ["N", 0.4594, 0.5651, 0.6689], ["O", 0.93, 0.2988, 0.7404], ["O", 0.055, 0.804, 0.4127], ["Ga", 0.7473, 0.2983, 0.5074], ["N", 0.6174, 0.9592, 0.5546], ["N", 0.9398, 0.9839, 0.6774], ["Si", 0.1857, 0.8037, 0.8083], ["Ga", 0.6056, 0.7064, 0.3416], ["O", 0.7824, 0.6259, 0.5531], ["Ga", 0.9911, 0.6637, 0.6688], ["O", 0.0967, 0.7027, 0.3241], ["O", 0.6987, 0.177, 0.4491], ["O", 0.7616, 0.0881, 0.2667], ["Ga", 0.7638, 0.6005, 0.2871], ["Ga", 0.8989, 0.1791, 0.3058], ["O", 0.9114, 0.0715, 0.7804], ["Ga", 0.3615, 0.5472, 0.3834], ["Ga", 0.4886, 0.3426, 0.5454], ["O", 0.13, 0.6625, 0.647], ["O", 0.3508, 0.6944, 0.618], ["O", 0.349, 0.8458, 0.6844], ["O", 0.9973, 0.3899, 0.6247], ["O", 0.9657, 0.88, 0.7978], ["O", 0.7176, 0.7645, 0.3954], ["N", 0.2321, 0.4698, 0.7361], ["O", 0.7334, 0.6994, 0.6488], ["Ga", 0.3555, 0.9748, 0.4456], ["O", 0.1107, 0.4492, 0.5221], ["Ga", 0.887, 0.7986, 0.3969], ["N", 0.9441, 0.9801, 0.3798], ["Ga", 0.1674, 0.1487, 0.5365], ["N", 0.3736, 0.6047, 0.8408], ["Ga", 0.4294, 0.4969, 0.8694], ["Si", 0.6212, 0.3404, 0.3501], ["O", 0.3465, 0.3665, 0.2717], ["Ga", 0.382, 0.5521, 0.7709], ["Ga", 0.1718, 0.2488, 0.8415], ["O", 0.3595, 0.3082, 0.4174], ["O", 0.4971, 0.5313, 0.3605], ["O", 0.6564, 0.4047, 0.7884], ["O", 0.8179, 0.1325, 0.3712], ["Ga", 0.0889, 0.3823, 0.7718], ["O", 0.8208, 0.1213, 0.641], ["Ga", 0.1204, 0.0024, 0.8222], ["O", 0.626, 0.5468, 0.7227], ["Ga", 0.4975, 0.4573, 0.2998], ["Ga", 0.8777, 0.806, 0.6872], ["O", 0.6159, 0.3285, 0.5024], ["Ga", 0.7775, 0.9703, 0.6838], ["O", 0.916, 0.6932, 0.7238], ["O", 0.4398, 0.2001, 0.7804], ["N", 0.0186, 0.7529, 0.5298], ["O", 0.8831, 0.4781, 0.5338], ["Ga", 0.5102, 0.6173, 0.4989], ["O", 0.4258, 0.1717, 0.5869], ["O", 0.4531, 0.7117, 0.3566], ["O", 0.5686, 0.9306, 0.8142], ["Si", 0.4029, 0.5958, 0.6171], ["Ga", 0.8219, 0.8991, 0.7971], ["O", 0.9641, 0.3496, 0.3178], ["O", 0.2349, 0.931, 0.4939], ["O", 0.5375, 0.9759, 0.3217], ["Si", 0.3458, 0.1996, 0.3802], ["O", 0.1772, 0.8346, 0.7463], ["N", 0.0741, 0.9072, 0.2905], ["Si", 0.2749, 0.7625, 0.636], ["O", 0.3489, 0.3077, 0.6908], ["O", 0.6605, 0.2023, 0.7575], ["Ga", 0.9944, 0.2655, 0.5039], ["Ga", 0.8145, 0.1547, 0.7796], ["O", 0.5714, 0.5851, 0.9071], ["N", 0.2343, 0.9484, 0.836], ["N", 0.5576, 0.8579, 0.2398], ["N", 0.209, 0.4313, 0.3547], ["Ga", 0.0669, 0.4042, 0.3907], ["O", 0.2913, 0.7318, 0.5156], ["Ga", 0.6473, 0.0131, 0.4793], ["O", 0.527, 0.0933, 0.8651], ["O", 0.9082, 0.3545, 0.4162], ["Si", 0.7803, 0.2338, 0.3963], ["O", 0.8416, 0.2299, 0.5289], ["N", 0.7494, 0.6405, 0.8155], ["Ga", 0.6592, 0.4703, 0.4598], ["O", 0.559, 0.2973, 0.6977], ["O", 0.274, 0.4532, 0.6122], ["O", 0.9134, 0.6566, 0.2548], ["O", 0.829, 0.5822, 0.4616], ["Ga", 0.282, 0.0297, 0.6096], ["O", 0.5686, 0.0924, 0.6504], ["Ga", 0.2269, 0.5808, 0.48], ["O", 0.6965, 0.8875, 0.3222], ["O", 0.1007, 0.0514, 0.4777], ["Si", 0.881, 0.6109, 0.5184], ["Ga", 0.9739, 0.8565, 0.5771], ["O", 0.7131, 0.27, 0.5916], ["Ga", 0.6023, 0.7045, 0.6987], ["O", 0.3128, 0.3355, 0.8783], ["N", 0.5734, 0.4107, 0.6103], ["N", 0.3544, 0.541, 0.4597], ["O", 0.7543, 0.8229, 0.7345], ["Ga", 0.6902, 0.1028, 0.6005], ["O", 0.322, 0.8411, 0.4018], ["O", 0.429, 0.9948, 0.7542], ["Ga", 0.0564, 0.0304, 0.3244], ["O", 0.7559, 0.8623, 0.861], ["O", 0.0746, 0.3206, 0.8329], ["Ga", 0.0142, 0.0975, 0.4326], ["O", 0.8247, 0.0025, 0.4666], ["N", 0.0887, 0.2726, 0.4457], ["O", 0.6965, 0.2634, 0.3558], ["O", 0.6209, 0.963, 0.9096], ["N", 0.0585, 0.2098, 0.5621], ["O", 0.0449, 0.1702, 0.2957], ["Ga", 0.0705, 0.8837, 0.4735], ["Ga", 0.9499, 0.2628, 0.6727], ["Si", 0.6323, 0.5234, 0.7825], ["Ga", 0.6678, 0.8325, 0.5814], ["N", 0.1324, 0.0281, 0.5887], ["N", 0.1737, 0.1439, 0.7752], ["O", 0.8886, 0.8269, 0.4681], ["O", 0.4803, 0.9931, 0.4885], ["Ga", 0.4023, 0.0539, 0.8218], ["O", 0.8516, 0.5231, 0.6407], ["Ga", 0.032, 0.0992, 0.6217], ["N", 0.0838, 0.0873, 0.8763], ["O", 0.6544, 0.4353, 0.3951], ["O", 0.503, 0.6521, 0.5695], ["O", 0.6367, 0.8477, 0.6501], ["Ga", 0.5668, 0.2487, 0.6301], ["O", 0.6508, 0.777, 0.4981], ["O", 0.6482, 0.4279, 0.2977], ["O", 0.7106, 0.0316, 0.731], ["O", 0.0438, 0.6968, 0.8225], ["Ga", 0.5097, 0.4387, 0.6724], ["Ga", 0.7637, 0.9448, 0.3892], ["Si", 0.3059, 0.9267, 0.7177], ["Si", 0.639, 0.9608, 0.2878], ["Ga", 0.6972, 0.697, 0.8695], ["O", 0.5458, 0.4895, 0.4982], ["Ga", 0.185, 0.7918, 0.5363], ["N", 0.0864, 0.2323, 0.6756], ["O", 0.2947, 0.0391, 0.687], ["O", 0.4689, 0.2564, 0.3423], ["Ga", 0.1194, 0.3794, 0.5828], ["N", 0.8432, 0.8954, 0.5608], ["Ga", 0.7271, 0.5657, 0.6153], ["O", 0.4972, 0.7152, 0.7535], ["Ga", 0.8741, 0.4168, 0.5987], ["Ga", 0.2476, 0.3815, 0.6823], ["Si", 0.0037, 0.7485, 0.3013], ["Ga", 0.4726, 0.8651, 0.3741], ["O", 0.8772, 0.7072, 0.3392], ["Ga", 0.3117, 0.1777, 0.7341], ["Si", 0.6211, 0.0369, 0.858], ["Ga", 0.9152, 0.7073, 0.7938], ["N", 0.2986, 0.8789, 0.5914], ["O", 0.3204, 0.2916, 0.5217], ["O", 0.3363, 0.0796, 0.4061], ["O", 0.6306, 0.6296, 0.281], ["Si", 0.5863, 0.2783, 0.7562], ["O", 0.763, 0.1441, 0.8434], ["Ga", 0.0366, 0.1044, 0.7302], ["Ga", 0.2119, 0.308, 0.315], ["Ga", 0.2763, 0.3533, 0.4614], ["O", 0.2207, 0.1643, 0.3449], ["O", 0.6098, 0.9246, 0.4189], ["O", 0.1389, 0.5812, 0.4214], ["O", 0.2892, 0.7626, 0.8136], ["Ga", 0.4367, 0.8941, 0.5468], ["O", 0.4892, 0.489, 0.8009], ["O", 0.9917, 0.7985, 0.6384], ["Si", 0.8036, 0.8733, 0.4983], ["Ga", 0.1458, 0.7249, 0.3902], ["H", 0.4638, 0.8017, 0.2481], ["H", 0.5916, 0.8016, 0.2307], ["H", 0.026, 0.4054, 0.2937], ["H", 0.1637, 0.9451, 0.2776], ["H", 0.287, 0.5841, 0.853], ["H", 0.123, 0.0885, 0.9102], ["H", 0.9904, 0.0541, 0.8815], ["H", 0.6713, 0.9236, 0.9021]]}, "structure_after_r2scan": {"lattice_angstrom": [[12.271, 0.0, 0.0], [-6.135, 10.627, 0.0], [0.0, 0.0, 26.491]], "sites_fractional": [["Mo", 0.2568, 0.7475, 0.0721], ["Te", 0.9237, 0.4141, 0.005], ["Te", 0.924, 0.4146, 0.1416], ["Mo", 0.4226, 0.0808, 0.0722], ["Te", 0.0895, 0.7471, 0.0048], ["Te", 0.0911, 0.7472, 0.1408], ["Mo", 0.2562, 0.247, 0.0734], ["Te", 0.9244, 0.9151, 0.005], ["Te", 0.9227, 0.9119, 0.1412], ["Mo", 0.4226, 0.5784, 0.0714], ["Te", 0.0896, 0.2472, 0.0056], ["Te", 0.0903, 0.248, 0.1417], ["Mo", 0.5902, 0.9162, 0.0722], ["Te", 0.2556, 0.5796, 0.0042], ["Te", 0.2586, 0.5816, 0.1401], ["Mo", 0.5894, 0.4137, 0.0718], ["Te", 0.2555, 0.0807, 0.005], ["Te", 0.2566, 0.08, 0.141], ["Mo", 0.7588, 0.7466, 0.0717], ["Te", 0.4208, 0.4106, 0.0046], ["Te", 0.4245, 0.4147, 0.1405], ["Mo", 0.9244, 0.0805, 0.0739], ["Te", 0.5909, 0.7491, 0.0047], ["Te", 0.5912, 0.7459, 0.1373], ["Mo", 0.7581, 0.2488, 0.0734], ["Te", 0.4227, 0.9144, 0.0041], ["Te", 0.4228, 0.9149, 0.1397], ["Mo", 0.9237, 0.5803, 0.0731], ["Te", 0.5911, 0.2467, 0.0044], ["Te", 0.5891, 0.2476, 0.1403], ["Mo", 0.0897, 0.9134, 0.073], ["Te", 0.758, 0.58, 0.0041], ["Te", 0.7551, 0.5792, 0.1401], ["Mo", 0.0898, 0.4142, 0.0732], ["Te", 0.761, 0.0842, 0.0061], ["Te", 0.7558, 0.08, 0.1411], ["Ga", 0.5649, 0.0435, 0.7179], ["Ga", 0.4281, 0.7563, 0.8123], ["N", 0.4431, 0.5499, 0.6691], ["O", 0.914, 0.2835, 0.7402], ["O", 0.0423, 0.7928, 0.4137], ["Ga", 0.7365, 0.2889, 0.5069], ["N", 0.6037, 0.9473, 0.5553], ["N", 0.9231, 0.969, 0.6771], ["Si", 0.1704, 0.7884, 0.8077], ["Ga", 0.5935, 0.6988, 0.3409], ["O", 0.769, 0.6135, 0.5541], ["Ga", 0.9756, 0.65, 0.6696], ["O", 0.0841, 0.6913, 0.3258], ["O", 0.6848, 0.1662, 0.45], ["O", 0.7472, 0.0831, 0.2701], ["Ga", 0.7525, 0.589, 0.2858], ["Ga", 0.8865, 0.1709, 0.3071], ["O", 0.8946, 0.0563, 0.7791], ["Ga", 0.3505, 0.5379, 0.3839], ["Ga", 0.4753, 0.3308, 0.5459], ["O", 0.1154, 0.6506, 0.6476], ["O", 0.3349, 0.68, 0.6186], ["O", 0.3357, 0.8328, 0.685], ["O", 0.9821, 0.3751, 0.6249], ["O", 0.9507, 0.8661, 0.7967], ["O", 0.7043, 0.7548, 0.3953], ["N", 0.2172, 0.4533, 0.7374], ["O", 0.7172, 0.6842, 0.6492], ["Ga", 0.3415, 0.9653, 0.4473], ["O", 0.0981, 0.4373, 0.5224], ["Ga", 0.8728, 0.7872, 0.3968], ["N", 0.9309, 0.9682, 0.3804], ["Ga", 0.1546, 0.1365, 0.5369], ["N", 0.3575, 0.5892, 0.8427], ["Ga", 0.4136, 0.481, 0.8723], ["Si", 0.6071, 0.3288, 0.3506], ["O", 0.3334, 0.3552, 0.2736], ["Ga", 0.3653, 0.5351, 0.7735], ["Ga", 0.1532, 0.2324, 0.8437], ["O", 0.3509, 0.3018, 0.4172], ["O", 0.4854, 0.524, 0.3595], ["O", 0.6422, 0.3922, 0.7885], ["O", 0.8081, 0.1238, 0.3735], ["Ga", 0.0726, 0.3648, 0.7721], ["O", 0.8049, 0.1065, 0.6419], ["Ga", 0.1048, 0.9865, 0.8223], ["O", 0.6079, 0.5336, 0.7241], ["Ga", 0.4867, 0.4524, 0.2981], ["Ga", 0.8611, 0.7912, 0.6875], ["O", 0.6026, 0.3162, 0.5033], ["Ga", 0.7604, 0.9542, 0.6849], ["O", 0.8981, 0.6773, 0.7241], ["O", 0.4252, 0.187, 0.7807], ["N", 0.0046, 0.7395, 0.5303], ["O", 0.8685, 0.465, 0.5342], ["Ga", 0.4963, 0.6052, 0.4995], ["O", 0.4111, 0.1577, 0.5875], ["O", 0.4403, 0.7029, 0.3585], ["O", 0.5523, 0.9151, 0.8164], ["Si", 0.3868, 0.5813, 0.6176], ["Ga", 0.8067, 0.8846, 0.7974], ["O", 0.9524, 0.3418, 0.3212], ["O", 0.2206, 0.9182, 0.4957], ["O", 0.5271, 0.9729, 0.3264], ["Si", 0.3323, 0.1884, 0.3814], ["O", 0.1613, 0.8194, 0.7455], ["N", 0.0582, 0.8955, 0.2912], ["Si", 0.2608, 0.7497, 0.6368], ["O", 0.3331, 0.2929, 0.691], ["O", 0.6453, 0.1888, 0.7574], ["Ga", 0.9804, 0.2524, 0.5035], ["Ga", 0.7981, 0.1397, 0.7795], ["O", 0.5571, 0.5716, 0.9078], ["N", 0.2198, 0.9335, 0.8347], ["N", 0.5365, 0.8586, 0.2423], ["N", 0.1968, 0.4206, 0.3569], ["Ga", 0.0541, 0.3966, 0.3909], ["O", 0.2783, 0.7199, 0.5162], ["Ga", 0.6339, 0.0022, 0.4807], ["O", 0.5142, 0.0817, 0.8652], ["O", 0.8964, 0.3434, 0.4194], ["Si", 0.7688, 0.2244, 0.3976], ["O", 0.8296, 0.2199, 0.5294], ["N", 0.7338, 0.6282, 0.8163], ["Ga", 0.6436, 0.4569, 0.4601], ["O", 0.545, 0.2857, 0.6981], ["O", 0.2581, 0.439, 0.6125], ["O", 0.9042, 0.6426, 0.2559], ["O", 0.8136, 0.5686, 0.4621], ["Ga", 0.2675, 0.0163, 0.61], ["O", 0.5529, 0.0789, 0.6512], ["Ga", 0.2147, 0.569, 0.4805], ["O", 0.6813, 0.8792, 0.3229], ["O", 0.0851, 0.0378, 0.479], ["Si", 0.8663, 0.5979, 0.5187], ["Ga", 0.96, 0.8433, 0.5776], ["O", 0.6988, 0.2565, 0.5928], ["Ga", 0.585, 0.6878, 0.7003], ["O", 0.2957, 0.3195, 0.8786], ["N", 0.5588, 0.3973, 0.6109], ["N", 0.3417, 0.5291, 0.4603], ["O", 0.7384, 0.809, 0.7345], ["Ga", 0.6742, 0.089, 0.6017], ["O", 0.3091, 0.8319, 0.4036], ["O", 0.4136, 0.9808, 0.7551], ["Ga", 0.0436, 0.0204, 0.3248], ["O", 0.743, 0.8501, 0.8611], ["O", 0.0547, 0.3013, 0.8327], ["Ga", 0.0023, 0.0857, 0.4328], ["O", 0.8122, 0.9911, 0.4676], ["N", 0.0771, 0.2604, 0.4463], ["O", 0.6885, 0.2575, 0.3571], ["O", 0.6101, 0.9559, 0.9122], ["N", 0.045, 0.1967, 0.5623], ["O", 0.0315, 0.1613, 0.2979], ["Ga", 0.0566, 0.8716, 0.4742], ["Ga", 0.9346, 0.2477, 0.6728], ["Si", 0.6163, 0.5099, 0.784], ["Ga", 0.6543, 0.8193, 0.5823], ["N", 0.118, 0.015, 0.589], ["N", 0.1574, 0.128, 0.7755], ["O", 0.8743, 0.8137, 0.4685], ["O", 0.4667, 0.9826, 0.4899], ["Ga", 0.3883, 0.0407, 0.8228], ["O", 0.8373, 0.509, 0.6409], ["Ga", 0.0159, 0.085, 0.6218], ["N", 0.0682, 0.0693, 0.8771], ["O", 0.6384, 0.425, 0.3953], ["O", 0.4864, 0.6379, 0.5699], ["O", 0.6204, 0.8325, 0.6505], ["Ga", 0.5521, 0.2359, 0.6305], ["O", 0.6373, 0.7652, 0.4994], ["O", 0.6325, 0.4168, 0.2986], ["O", 0.6925, 0.0152, 0.7316], ["O", 0.0283, 0.6823, 0.8217], ["Ga", 0.4947, 0.4242, 0.6733], ["Ga", 0.7509, 0.9345, 0.3896], ["Si", 0.2913, 0.9132, 0.7181], ["Si", 0.6235, 0.9556, 0.2897], ["Ga", 0.6825, 0.6848, 0.871], ["O", 0.5332, 0.4784, 0.4995], ["Ga", 0.1708, 0.7784, 0.5372], ["N", 0.0713, 0.2175, 0.676], ["O", 0.2801, 0.0252, 0.6873], ["O", 0.4559, 0.2359, 0.3448], ["Ga", 0.1041, 0.3657, 0.5829], ["N", 0.8295, 0.8824, 0.5615], ["Ga", 0.7128, 0.5514, 0.6159], ["O", 0.4817, 0.6979, 0.7552], ["Ga", 0.8593, 0.4026, 0.5989], ["Ga", 0.2329, 0.3677, 0.6828], ["Si", 0.9915, 0.7369, 0.3019], ["Ga", 0.4599, 0.8557, 0.376], ["O", 0.8643, 0.6958, 0.3395], ["Ga", 0.2966, 0.1644, 0.7351], ["Si", 0.6075, 0.0238, 0.8596], ["Ga", 0.8987, 0.6926, 0.7942], ["N", 0.2846, 0.8655, 0.5922], ["O", 0.3075, 0.2792, 0.522], ["O", 0.3117, 0.0668, 0.4103], ["O", 0.6212, 0.6214, 0.2808], ["Si", 0.5715, 0.2655, 0.7566], ["O", 0.7483, 0.1301, 0.843], ["Ga", 0.0212, 0.0881, 0.7304], ["Ga", 0.1989, 0.298, 0.3163], ["Ga", 0.2636, 0.3416, 0.4613], ["O", 0.207, 0.1542, 0.3466], ["O", 0.5974, 0.9138, 0.4208], ["O", 0.1265, 0.5718, 0.4225], ["O", 0.2734, 0.7461, 0.8119], ["Ga", 0.423, 0.8822, 0.5476], ["O", 0.4735, 0.474, 0.8029], ["O", 0.976, 0.7841, 0.6388], ["Si", 0.7905, 0.8617, 0.4987], ["Ga", 0.1342, 0.716, 0.3912], ["H", 0.442, 0.8142, 0.2455], ["H", 0.5632, 0.801, 0.2261], ["H", 0.0006, 0.4012, 0.2952], ["H", 0.1357, 0.933, 0.2688], ["H", 0.272, 0.5708, 0.8559], ["H", 0.1107, 0.0725, 0.9105], ["H", 0.9749, 0.0347, 0.8839], ["H", 0.6623, 0.9179, 0.9064]]}, "definitions": "The barrier for holes is the channel's valence edge less the insulator's, and that for electrons is the insulator's conduction edge less the channel's. By our own rule, the glass's valence edge passes over one filled level for every 20 anions, which in oxides usually puts it 0.2 to 0.7 eV under the highest, and with nitrogen can put it further. Its conduction edge passes over up to as many empty levels that are spread over fewer than ten atoms.", "run_times": ["r²SCAN and HSE06 on the channel in our DFT code, 2 runs (3 to 12 atoms): 17 to 235 s each on 16 vCPUs (AMD EPYC, Intel Xeon).", "melt, quench and vibrations of the glass with PET-MAD, 6 runs (125 atoms): 1,916 to 2,799 s each on 4 vCPUs (AMD EPYC).", "r²SCAN relaxation of the glass in our DFT code, 6 runs (125 atoms): 270 to 774 s each on 16 vCPUs (AMD EPYC, Intel Xeon).", "levels of the glass in our DFT code, once with HSE06 and twice with dielectric-dependent PBE0, 6 runs (125 atoms): 382 to 780 s each on 16 vCPUs (AMD EPYC).", "melt and quench of the film with PET-MAD, 16 runs (183 atoms): 1,636 to 3,829 s each on 4 vCPUs (AMD EPYC, Intel Xeon).", "relaxation of the sheet on the film with PET-MAD and D3, 16 runs (219 atoms): 461 to 968 s each on 4 vCPUs (AMD EPYC, Intel Xeon).", "r²SCAN+rVV10 relaxation of the stack in our DFT code, 16 runs (219 atoms): 124 to 299 s each on 16 vCPUs (AMD EPYC, Intel Xeon)."]}